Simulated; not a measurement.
{"formula": "Rb2Pb2Te2Se", "space_group": "C2/m", "property": "orbital make-up of the electronic states", "method": {"name": "r²SCAN+rVV10, with Löwdin's projections of the states", "program": "our DFT code", "known_error": "In our tests on 61 crystals, our DFT code and VASP agreed within 0.05 eV on a centre and 1 point on a share nine times in ten, but another choice of orbitals often changes a share by 10 to 60% of itself, and typically moves a centre by 0.1 eV, or by 0.3 for an early metal's d and 0.7 for a metal's p."}, "notes": ["Our DFT code projects the states on free atoms' orbitals, made orthogonal by Löwdin's method, and our own script averages over energy, so counts and shares are approximate.", "A shell's centre is the mean energy of the middle 80% of its filled states, over all its element's atoms, and its marks are the means around their 10% and 90% points. Its count includes its share of the bonds, so a formally empty shell has one too.", "Energies are from the valence-band top, and states are counted down to −17 eV. A shell may have gaps between its marks, so its centre is a mean and needn't be a level. Weight in a distant band can pull a mark far out, and the centre too.", "The shares of the highest filled and the lowest empty state are means over any states that are degenerate with them. Those within 0.3 eV can differ, since a flatter band nearby can outweigh that state.", "The rest of the states lies in shells that aren't named, such as most elements' outer s, or in no orbital, as between the atoms. Most metals' empty p shells aren't projected on, so their neighbours' counts and shares take in part of that weight.", "These states are calculated without spin–orbit coupling, which would split Pb 6p, Rb 4p, Se 4p and Te 5p.", "The remaining notes are on the crystal's structure and ground state.", "Without spin–orbit coupling, the gap in r²SCAN+rVV10 of a compound of Pb, Bi or Po can be far wider than the real one, as it is in PbTe and Bi₂Te₃.", "With spin–orbit coupling a gap in r²SCAN+rVV10 is usually too narrow, so it needn't be nearer the real one than the gap without."], "values": {"filled_shells": {"Rb 4p": {"electrons_per_atom": 6.0, "centre_eV": -11.59, "lower_mark_eV": -11.8, "upper_mark_eV": -11.3}, "Pb 6s": {"electrons_per_atom": 1.9, "centre_eV": -7.83, "lower_mark_eV": -10.5, "upper_mark_eV": -2.4}, "Pb 6p": {"electrons_per_atom": 1.8, "centre_eV": null, "lower_mark_eV": null, "upper_mark_eV": -1.6}, "Te 5s": {"electrons_per_atom": 1.8, "centre_eV": -10.66, "lower_mark_eV": -11.6, "upper_mark_eV": -8.1}, "Te 5p": {"electrons_per_atom": 4.7, "centre_eV": -2.04, "lower_mark_eV": -3.9, "upper_mark_eV": -0.7}, "Se 4p": {"electrons_per_atom": 5.0, "centre_eV": -1.75, "lower_mark_eV": -3.8, "upper_mark_eV": -0.9}}, "shares_within_0.3_eV_of_the_valence_band_top_percent": {"Te 5p": 53, "Se 4p": 21, "Pb 6s": 15, "Pb 6p": 7, "the rest": 3}, "shares_within_0.3_eV_of_the_conduction_band_bottom_percent": {"Pb 6p": 64, "Te 5p": 7, "Te 5s": 7, "Se 4p": 2, "Pb 6s": 1, "the rest": 19}, "shares_of_the_highest_filled_state_percent": {"Te 5p": 59, "Se 4p": 18, "Pb 6s": 15, "Pb 6p": 5, "the rest": 2}, "shares_of_the_lowest_empty_state_percent": {"Pb 6p": 70, "Te 5s": 8, "Te 5p": 6, "Pb 6s": 1, "the rest": 15}}, "structure": {"cell": {"a": 16.244, "b": 4.899, "c": 8.491, "beta": 119.54}, "sites": [["Rb", "4i", 0.4627, 0, 0.2376], ["Pb", "4i", 0.1949, 0, 0.2832], ["Te", "4i", 0.1583, 0, 0.6023], ["Se", "2a", 0, 0, 0]], "relaxed_in": "r²SCAN+rVV10", "starting_structure": "a calculated one from the Alexandria database"}, "ground_state": {"method": "r²SCAN+rVV10", "program": "our DFT code", "energy_above_hull_meV_per_atom": 76, "magnetic_order": "none"}, "notes_on_the_results": {"notes": ["Part of Pb 6p lies far down, among the s bands, which pull its lower mark down to −9.9 eV, and can pull its centre too, which comes out at −3.26 eV, so neither is given as a value.", "The highest energy at which Rb 4p holds most of the states is −11.27 eV, with no empty range between that and the next filled states."]}, "run_times": {"this_property": ["Our DFT code, r²SCAN+rVV10 single point with density of states (7 atoms, 144 k-points, 1,152-point k-mesh for the density of states): 52 s on 16 vCPUs (Intel Xeon)."]}}